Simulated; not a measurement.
{"formula": "HfZrSe6", "space_group": "Pm", "property": "Bader charges", "method": {"name": "r²SCAN+rVV10, with Bader's analysis of the density", "program": "our DFT code", "known_error": "In our tests on over 100 crystals, our DFT code's and VASP's mean charges of an element differed by 0.01 e in the median, and by about 0.3 e at most, in perchlorates, where our DFT code's match a calculation with all the electrons."}, "notes": ["Sites are numbered by element in the order of the structure's list, and are given only where an element's atoms differ by 0.05 e or more.", "A Bader charge is not an oxidation state: in a salt it's usually smaller, and in an alloy it also counts how the atoms share the space.", "Our own script averages the atoms' charges, and gives any maximum of the density on a bond between two like atoms of a non-metal or metalloid to those atoms.", "The values leave out spin–orbit coupling."], "caution": "The crystal's structure or ground state is in some doubt; see the notes after the results.", "structure": {"cell": {"a": 5.421, "b": 3.744, "c": 9.48, "beta": 97.62}, "sites": [["Hf", "1a", 0, 0, 0], ["Zr", "1b", 0.4282, 0.5, 0.687], ["Se", "1a", 0.1682, 0, 0.5161], ["Se", "1a", 0.4775, 0, 0.8987], ["Se", "1a", 0.6003, 0, 0.5107], ["Se", "1b", 0.26, 0.5, 0.1687], ["Se", "1b", 0.8263, 0.5, 0.174], ["Se", "1b", 0.9518, 0.5, 0.7913]], "relaxed_in": "r²SCAN+rVV10", "starting_structure": "a calculated one from the Open Quantum Materials Database"}, "values": {"mean_charges_e": {"Hf": 2.04, "Zr": 1.96, "Se": -0.67}, "charges_of_unlike_sites_e": {"Se1": -0.47, "Se2": -1.04, "Se3": -0.46, "Se4": -0.49, "Se5": -0.49, "Se6": -1.05}, "mean_basin_volumes_Å3": {"Hf": 12.9, "Zr": 13.1, "Se": 27.4}}, "ground_state": {"method": "r²SCAN+rVV10", "program": "our DFT code", "energy_above_hull_meV_per_atom": 0, "magnetic_order": "none"}, "notes_on_the_results": {"notes": ["The remaining notes are on the crystal's structure and ground state.", "At its size, the gap in r²SCAN+rVV10 is typically 20 to 40% too narrow, by our tests, and can be under half the real one."]}, "run_times": {"this_property": ["Our DFT code, r²SCAN+rVV10 single point with Bader charges (8 atoms, 210 k-points): 48 s on 4 vCPUs (AMD EPYC)."]}}